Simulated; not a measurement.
{"property": "how strain changes a hop's barrier", "host": "bixbyite Sc2O3", "formula": "Sc2O3", "defect": "Ge on a site of Sc paired with a vacancy of Sc", "symbol": "Ge_Sc–v_Sc", "method": "Plane-wave PAW DFT, in a supercell of 160 sites with one k-point away from Γ, Gaussian smearing of 0.01 eV and no symmetry, at 0 K and without vibrations, dispersion or spin–orbit coupling. The starts are the lowest form and the highest saddle of the lowest path for long-range travel that a search with elastic bands had found in r²SCAN, without strain and with an older build. That path keeps the vacancy within 4.8 Å of the guest. r²SCAN relaxed the atoms to 0.005 eV/Å without strain, and to 0.01 at each strain of the series. The saddle, to twice those forces, came from a minimum-mode search that tested its curvature and order once but not its ends, and was mostly followed by relaxations across that mode and our own Newton steps along it. HSE06 and PBEsol each moved the atoms again, without strain. Each method has its own lattice and elastic constants, and its cutoff's middle is 570 eV in r²SCAN, 510 eV in HSE06 and 510 eV in PBEsol. Each relaxed cell was searched for lower electronic states. A strained one starts from the unstrained structure and magnetic order, so another form may come lower under strain. Dipoles come from the stress less the perfect supercell's, averaged over the defect's own symmetry. Charged formation energies have Kumagai and Oba's correction, with r²SCAN's static permittivity and its slope in the strain. Their dipoles take the band edge's own slope, in place of the program's estimated offset. A barrier is a plain difference of energies.", "known_error": "This kind missed its check against measurements. The main methods missed five measured migration volumes, all small, by 93% of their mean size on average. Only one was in a host with a gap, germanium, where r²SCAN has the right sign but over twice the size. No saddle's anisotropy was checked. A migration volume can depend on the supercell's size, mostly in oxides and Ge. In r²SCAN a larger supercell changed 13 of 77 migration volumes by over 10% and 0.5 Å³, with a median of 19% among those. Ten of them were among the 32 in oxides, and two among the five in Ge.", "definitions": "Strain and stress are positive in tension. The conventional cell's a lies along x and its b in the plane of x and y, and tensors are listed as xx, yy, zz, yz, xz and xy. The elastic dipole is minus the formation energy's slope in the strain, with the atoms' chemical potentials fixed. The relaxation volume is that energy's slope in the pressure, where 1 Å³ is 6.24 meV/GPa. It's the crystal's change of volume at a fixed number of sites. An atom's listed neighbours are only its nearest, and may leave out bonds that are over about a tenth longer. So these volumes and the series leave out the new site that a vacancy's atom may take elsewhere, which its formation volume and enthalpy would include. A charged defect's values depend on where its electrons go, and have the Fermi level tied to the valence band's top unless they name the conduction band. Where a strain splits either edge, dipoles and slopes take its mean. The barrier is the saddle's energy over the lowest form's, which needn't lie beside it, and leaves out the defect's formation. The migration dipole is the saddle's less the mean over the lowest form's orientations, and a positive migration volume means that pressure raises the barrier. Under biaxial strain the crystal is a film on the named plane with a free face, and under uniaxial stress a bar along the named direction with free sides, both by linear elasticity. Slopes are for the printed orientation under each equivalent plane or direction. The series takes at each sign the one that lowers the energy most, as if the defect could turn, and does so for the form and the saddle separately, so it gives the easiest copy of this hop, which needn't be enough for long-range travel. The barrier's slopes hold only while a strain splits the lowest form's orientations by less than kT.", "notes": ["Another saddle on the path lay within 0.15 eV of this one, and could become the highest under strain.", "Another form lay within 0.15 eV of the lowest, and could fall below it under strain.", "This charge needn't be the stable one at a given Fermi level."], "host_crystal": {"space_group": "Ia-3", "a_b_c_Å": {"r²SCAN": [9.834, 9.834, 9.834], "HSE06": [9.825, 9.825, 9.825], "PBEsol": [9.788, 9.788, 9.788]}, "volume_per_atom_Å3": {"r²SCAN": 11.89, "HSE06": 11.85, "PBEsol": 11.72}, "bulk_modulus_GPa": {"r²SCAN": 182, "HSE06": 182, "PBEsol": 179}, "elastic_constants_in_r²SCAN_GPa": {"C11": 288, "C12": 129, "C44": 93}, "band_gap_eV": {"r²SCAN": 4.44, "HSE06": 5.71, "PBEsol": 3.86}, "gap_under_pressure_meV_per_GPa": {"r²SCAN": 8.3, "HSE06": 8.1, "PBEsol": 6.1}}, "lowest_form": {"charge": -2, "net_spin_μB": 0, "structure_in_r²SCAN": {"point_group_within_0.1_Å": "1", "in_words": "One Ge has 5 O at 1.80 to 1.93 Å, and lies 0.21 Å from a site of Sc, which in the perfect crystal has 6 neighbours at a mean 2.12 Å. A site of Sc, which in the perfect crystal has 6 neighbours at a mean 2.12 Å, is empty, with 5 O at 2.31 to 2.40 Å and 1 O at 2.58 Å from its middle. The host's other largest moves are O by 0.57 Å.", "nearest_atoms_Å": ["Ge 1.18 0.07 -1.12", "O 0.20 -1.36 -0.64", "O 0.27 0.81 -2.54", "O 0.23 1.33 -0.07", "O 2.30 -0.88 -2.36", "O 2.69 1.06 -0.43", "O 0.38 -1.18 2.50", "O -2.77 1.05 -0.28", "O -2.32 1.33 2.70", "O -2.60 -1.64 2.24"]}, "Bader_charges_and_volumes_in_r²SCAN": "Ge +2.48 e and 7.1 Å³; the perfect host's O -1.40 e and 14.1 Å³; the perfect host's Sc +2.10 e and 8.6 Å³", "elastic_dipole_eV": {"r²SCAN": [3.5, -0.2, 1.0, -0.4, 2.1, 0.8], "HSE06": [4.1, 0.3, 1.8, -0.5, 2.0, 0.6], "PBEsol": [3.8, 0.6, 1.3, 0.0, 1.9, 1.1]}, "relaxation_volume_Å3": {"r²SCAN": 1.2, "HSE06": 1.8, "PBEsol": 1.7}, "relaxation_volume_with_the_Fermi_level_at_the_conduction_band_Å3": {"r²SCAN": -1.4, "HSE06": -0.8, "PBEsol": -0.3}}, "saddle": {"charge": -2, "net_spin_μB": 0, "structure_in_r²SCAN": {"point_group_within_0.1_Å": "1", "in_words": "One Ge has 6 O at 1.85 to 2.02 Å, and lies on a site of Sc, which in the perfect crystal has 6 neighbours at a mean 2.12 Å. One Sc lies between the sites, with 3 O at 1.90 to 2.07 Å and 2 O at 2.48 to 2.59 Å. A site of Sc, which in the perfect crystal has 6 neighbours at a mean 2.12 Å, is empty, with 6 O at 2.13 to 2.44 Å from its middle. A site of Sc, which in the perfect crystal has 6 neighbours at a mean 2.12 Å, is empty, with 6 O at 2.04 to 2.31 Å from its middle. The host's other largest moves are O by 0.45 Å and O by 0.39 Å.", "nearest_atoms_Å": ["Sc -0.12 -0.99 0.39", "Ge -0.65 1.88 -0.73", "O 0.21 1.07 -2.15", "O 0.34 0.85 0.55", "O -1.95 0.54 -0.30", "O 0.72 3.18 -0.18", "O -1.69 2.78 -2.12", "O 0.54 -1.70 2.15", "O -1.76 3.10 0.42", "O -1.74 -2.21 0.03", "O 0.63 -1.83 -1.94", "O 2.73 -1.89 0.12", "O -1.85 1.03 2.78", "O -2.26 -1.89 2.89", "O 3.31 1.01 0.21", "O 3.20 0.61 -2.77"]}, "Bader_charges_and_volumes_in_r²SCAN": "Ge +2.51 e and 6.6 Å³; Sc +2.08 e and 10.0 Å³", "elastic_dipole_eV": {"r²SCAN": [0.1, 4.9, -9.0, -0.1, 3.4, 5.1], "HSE06": [0.5, 5.6, -8.7, -0.3, 3.6, 4.8], "PBEsol": [1.0, 5.4, -7.3, -0.1, 3.4, 5.0]}, "relaxation_volume_Å3": {"r²SCAN": -1.2, "HSE06": -0.8, "PBEsol": -0.3}, "relaxation_volume_with_the_Fermi_level_at_the_conduction_band_Å3": {"r²SCAN": -3.8, "HSE06": -3.4, "PBEsol": -2.3}}, "hop": {"largest_moves_between_its_ends": "Sc by (-1.5, 0.6, 1.2) Å", "barrier_eV": {"r²SCAN": 2.35, "HSE06": 2.42, "PBEsol": 2.21}, "migration_dipole_eV": {"r²SCAN": [-1.3, 3.5, -10.4, -0.1, 3.4, 5.1], "HSE06": [-1.5, 3.6, -10.7, -0.3, 3.6, 4.8], "PBEsol": [-0.9, 3.5, -9.2, -0.1, 3.4, 5.0]}, "migration_volume_Å3": {"r²SCAN": -2.4, "HSE06": -2.6, "PBEsol": -2.0}, "slopes_of_the_barrier": {"meV_per_%_of_biaxial_strain": {"(0 0 1)": {"r²SCAN": -115, "HSE06": -114, "PBEsol": -110}, "(0 1 0)": {"r²SCAN": 148, "HSE06": 154, "PBEsol": 133}, "(1 0 0)": {"r²SCAN": 57, "HSE06": 58, "PBEsol": 48}}, "meV_per_%_of_strain_under_uniaxial_stress": {"[1 1 0]": {"r²SCAN": -107, "HSE06": -103, "PBEsol": -103}, "[1 -1 0], [0 1 -1]": {"r²SCAN": 20, "HSE06": 17, "PBEsol": 18}, "[1 0 -1]": {"r²SCAN": 98, "HSE06": 103, "PBEsol": 92}, "[1 0 1]": {"r²SCAN": 14, "HSE06": 14, "PBEsol": 9}, "[0 1 1]": {"r²SCAN": 24, "HSE06": 26, "PBEsol": 20}}}, "classical_rates_with_an_assumed_prefactor_of_1e13_per_s": {"at_400_°C": {"log10_of_hops_per_s": {"r²SCAN": -4.6, "HSE06": -5.1, "PBEsol": -3.6}, "factor_at_1_GPa_of_pressure": {"r²SCAN": 1.3, "HSE06": 1.3, "PBEsol": 1.2}, "range_of_the_methods_in_decades": 1.6}}}, "agreement_of_the_methods": "Each of the defect's volumes and slopes has 3 methods. Of the 13 that aren't close to zero, they agree on every sign, and their range is a median 22% of the largest size.", "series_in_r²SCAN": {"hydrostatic_pressure": {"volume_change_%": [-1.5, 0.0, 1.5], "pressure_GPa": [2.83, 0.0, -2.64], "lowest_form": {"mean_distance_from_Ge_to_its_5_nearest_O_Å": [1.875, 1.88, 1.886], "mean_distance_from_an_empty_site_of_Sc_to_its_neighbours_Å": [2.378, 2.407, 2.435]}, "saddle": {"mean_distance_from_Ge_to_its_6_nearest_O_Å": [1.928, 1.937, 1.945], "mean_distance_from_an_empty_site_of_Sc_to_its_neighbours_less_any_that_has_left_its_site_Å": [2.248, 2.267, 2.285]}, "barrier_eV": [2.308, 2.349, 2.391]}, "biaxial_strain_on_(0 0 1)_unless_another_is_named": {"strain_%": [-2.0, -1.0, 0.0, 1.0, 2.0], "stress_GPa": [-6.42, -3.11, 0.0, 2.92, 5.64], "volume_change_per_unit_strain": 1.1, "lowest_form": {"plane": ["(1 0 0)", "(1 0 0)", null, "(0 1 0)", "(0 1 0)"], "mean_distance_from_Ge_to_its_5_nearest_O_Å": [1.87, 1.875, 1.88, 1.882, 1.884], "mean_distance_from_an_empty_site_of_Sc_to_its_neighbours_Å": [2.368, 2.387, 2.407, 2.432, 2.457]}, "saddle": {"plane": ["(0 1 0)", "(0 1 0)", null, "(0 0 1)", "(0 0 1)"], "mean_distance_from_Ge_to_its_6_nearest_O_Å": [1.924, 1.93, 1.937, 1.941, 1.949], "mean_distance_from_an_empty_site_of_Sc_to_its_neighbours_less_any_that_has_left_its_site_Å": [2.242, 2.255, 2.267, 2.282, 2.298]}, "barrier_eV": [2.148, 2.244, 2.349, 2.248, 2.164]}, "uniaxial_stress_along_[1 1 0]_unless_another_is_named": {"strain_%": [-1.0, 0.0, 1.0], "stress_GPa": [-2.34, 0.0, 2.25], "volume_change_per_unit_strain": 0.42, "lowest_form": {"direction": ["[0 1 1]", null, "[1 0 1]"], "mean_distance_from_Ge_to_its_5_nearest_O_Å": [1.876, 1.88, 1.881], "mean_distance_from_an_empty_site_of_Sc_to_its_neighbours_Å": [2.4, 2.407, 2.416]}, "saddle": {"direction": ["[1 0 -1]", null, "[1 1 0]"], "mean_distance_from_Ge_to_its_6_nearest_O_Å": [1.935, 1.937, 1.938], "mean_distance_from_an_empty_site_of_Sc_to_its_neighbours_less_any_that_has_left_its_site_Å": [2.263, 2.267, 2.269]}, "barrier_eV": [2.271, 2.349, 2.276]}}, "run_times": ["r²SCAN relaxation and search for lower states of the perfect supercell, in the DFT code (160 atoms): 311 s on 8 vCPUs (AMD EPYC).", "r²SCAN relaxation and search for lower states, in the DFT code (159 atoms): 276 s on 8 vCPUs (Intel Xeon).", "r²SCAN relaxations and searches for lower states under strain of the perfect supercell, in the DFT code, 8 runs (160 atoms): 551 to 1,122 s each on 8 vCPUs (AMD EPYC).", "r²SCAN relaxations and searches for lower states under strain, in the DFT code (159 atoms): 3,213 s on 8 vCPUs (AMD EPYC 9755).", "r²SCAN saddle search and search for lower states, in the DFT code (159 atoms): 1,251 s on 8 vCPUs (AMD EPYC 9755).", "r²SCAN saddle searches and searches for lower states under strain, in the DFT code (159 atoms): 6,288 s on 8 vCPUs (AMD EPYC 9755).", "HSE06 relaxation and search for lower states of the perfect supercell, in the DFT code (160 atoms): 33 s on one H200.", "HSE06 relaxation and search for lower states, in the DFT code (159 atoms): 36 s on one H100.", "HSE06 saddle search and search for lower states, in the DFT code (159 atoms): 40 s on one H100.", "PBEsol relaxation and search for lower states of the perfect supercell, in the DFT code (160 atoms): 114 s on 8 vCPUs (AMD EPYC).", "PBEsol relaxation and search for lower states, in the DFT code (159 atoms): 204 s on 8 vCPUs (AMD EPYC 9755).", "PBEsol saddle search and search for lower states, in the DFT code (159 atoms): 199 s on 8 vCPUs (AMD EPYC 9755)."]}